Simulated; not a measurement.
{"formula": "Cs2Am3O6", "space_group": "C2/m", "property": "band gap", "method": {"name": "HSE06, without phonons or spin–orbit coupling", "program": "our DFT code", "known_error": "We have no test on such magnets, and in our tests on four magnetic dioxides of actinides HSE06 missed the measured gap by 0.3 eV on average."}, "notes": ["The least direct gap is taken within one spin.", "With americium this gap may depend on the code: in our one test, of its diiodide, VASP's was 0.4 eV narrower than our DFT code's.", "HSE06 with spin–orbit coupling isn't set up here for magnets.", "Spin–orbit coupling, which is left out, splits a partly filled f shell, and may change this gap markedly.", "Coordinates of k are in the reciprocal axes of the conventional cell.", "The remaining notes are on the crystal's structure and ground state.", "Nearly all the compounds of Am from which the hull is built are copies of like elements' compounds, so a missing competing phase is likelier than usual.", "A partly filled 5f shell has several states in r²SCAN, and a calculation can end in one that is up to 0.1 eV per atom above the lowest, with another gap and another ranking of the magnetic orders. In our tests against measurement, r²SCAN bound trivalent americium too weakly, by about 0.8 eV for each Am atom, and tetravalent by 0.4. So it can make americium divalent where it really isn't.", "r²SCAN can give a metal moments that are too large, or that the real one lacks, and can choose the wrong order."], "caution": "The crystal's structure or ground state is in some doubt; see the notes after the results.", "values": {"band_gap_eV": 0.1, "gap_type": "indirect", "valence_top_at": "Γ", "conduction_bottom_at": "zone-boundary point k = (0, 1, 0)", "least_direct_gap_eV": 0.45, "least_direct_gap_at": "zone-boundary point k = (0, 1, 0)", "band_gap_with_spin_orbit_eV": null}, "structure": {"cell": {"a": 6.217, "b": 10.774, "c": 7.219, "beta": 106.59}, "sites": [["Cs", "4g", 0, 0.1668, 0], ["Am", "2c", 0, 0, 0.5], ["Am", "4h", 0, 0.3345, 0.5], ["O", "4i", 0.2763, 0, 0.3466], ["O", "8j", 0.2149, 0.1694, 0.6537]], "relaxed_in": "r²SCAN", "starting_structure": "a guess, made by putting other elements into another crystal's structure, with its cell estimated from like compounds, by learned potentials and a fit to DFT's volumes"}, "ground_state": {"method": "r²SCAN", "program": "our DFT code", "energy_above_hull_meV_per_atom": 0, "band_gap_eV": 0.0, "band_gap_with_spin_orbit_eV": 0.0, "magnetic_order": "ferromagnetic", "kind_of_order_is_decided_in_this_method": false}, "notes_on_the_results": {"notes": ["Both edges belong to the majority spin.", "The remaining notes are on the crystal's structure and ground state.", "The ground state's moments on americium are the spins alone, without the orbital moments that spin–orbit coupling brings. The real moments on americium, and their order, may be quite different, or they may vanish.", "The magnetic order is undecided, since the lowest states are too close to rank with confidence.", "r²SCAN puts the filled 5f levels of americium too high and the empty ones too low, which can close a gap, and then makes its magnetic order unreliable. Such salts are usually insulators, so the real crystal may well have a gap.", "Spin–orbit coupling takes the ground state's density of states at the Fermi level from 0.33 to 0.26 per eV per atom."]}, "run_times": {"this_property": ["Our DFT code, HSE06 single point with band energies, 3 runs (11 atoms, 80 k-points, spin-polarised): from 12 min to 21 min (both of those: bands at 8 k-points) on 16 vCPUs, summing to 48 min.", "Our DFT code, PBEsol+U single point, 2 runs (11 atoms, 18 k-points, spin-polarised): 18 to 23 s each on 4 vCPUs (Intel Xeon).", "Our DFT code, PBEsol+U search for the lowest filling of the orbitals (11 atoms, 18 k-points, spin-polarised, light settings): 56 s on 4 vCPUs (Intel Xeon).", "Together these used 13 vCPU-hours."]}}